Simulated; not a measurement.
{"formula": "GdRuAsO", "space_group": "P4/nmm", "property": "relaxed structure and formation energy", "method": {"name": "r²SCAN", "program": "dft", "known_error": "On compounds other than oxides and halides in our tests, it missed measured formation enthalpies by 0.06 eV per atom and volumes by 1.6% on average. Its competing phases and elements may have used any of our builds. Put on one zero, their energies agreed within 0.13 meV per atom in nine of ten, but about one magnetic run in fifty ended in another state."}, "notes": ["A learned potential took the relaxation's first steps, and DFT finished it. No distortion of lower symmetry was looked for, except any that an order of spins or orbitals brings, so the crystal may be unstable against one.", "The hull is built from a list of measured and predicted phases of these elements, in the same method. Most of those were relaxed by a learned potential and then loosely by DFT, which in a few left the potential's cell as it was.", "In our tests the cohesive energies of 22 transition metals missed by 0.4 eV per atom on average, and a compound carries its elements' errors in proportion.", "The states at the Fermi level are averaged over about 0.1 eV.", "Our list of phases has no other structure of this formula, so none was compared.", "r²SCAN can choose the wrong magnetic order in a metal."], "values": {"formation_energy_eV_per_atom": -2.025, "energy_above_hull_meV_per_atom": 0, "cohesive_energy_eV_per_atom": 6.03, "band_gap_eV": 0.0, "states_at_fermi_level_per_eV_per_atom": 0.23, "unenhanced_sommerfeld_coefficient_mJ_per_K2_per_mol_of_atoms": 0.54, "density_g_per_cm3": 8.69, "volume_Å3_per_atom": 16.69, "magnetic_order": "antiferromagnetic", "kind_of_order_is_decided_in_this_method": true, "net_moment_μB_per_formula_unit": 0.0, "dimensions_of_bonding": 3, "is_polar": false, "nearest_neighbours_Å": {"Gd–O": 2.29, "Ru–As": 2.41}, "neighbours": {"Gd": "4 O at 2.29 Å and 4 As at 3.32 Å [1 more As at 3.85 Å]", "Ru": "4 As at 2.41 Å and 4 Ru at 2.86 Å [RuAs₄ tetrahedron, angles 107 to 114°]", "As": "4 Ru at 2.41 Å and 4 Gd at 3.32 Å", "O": "4 Gd at 2.29 Å"}, "shortest_distances_of_other_pairs_Å": {"Gd–Gd": 3.59, "Gd–Ru": 3.62}, "lowest_mixture_of_other_formulas": [{"formula": "Gd2O3", "space_group": "Ia-3", "share_of_atoms": 0.417, "formation_energy_eV_per_atom": -3.722, "structure_is_from": "the Materials Project"}, {"formula": "RuAs2", "space_group": "Pnnm", "share_of_atoms": 0.25, "formation_energy_eV_per_atom": -0.451, "structure_is_from": "the Materials Project"}, {"formula": "GdAs", "space_group": "Fm-3m", "share_of_atoms": 0.167, "formation_energy_eV_per_atom": -1.746, "structure_is_from": "the Materials Project"}, {"formula": "Ru", "share_of_atoms": 0.167}], "energy_above_that_mixture_meV_per_atom": -70}, "structure": {"origin_choice": 2, "cell": {"a": 4.042, "c": 8.17}, "sites": [["Gd", "2c", 0.25, 0.25, 0.3672], ["Ru", "2a", 0.75, 0.25, 0], ["As", "2c", 0.25, 0.25, 0.8385], ["O", "2b", 0.75, 0.25, 0.5]], "relaxed_in": "r²SCAN", "before_relaxation": {"source": "a calculated one, made by putting other elements into a structure from the Materials Project or the Crystallography Open Database and relaxing it with the learned potential PET-OMat", "space_group": "P4/nmm", "origin_choice": 2, "cell": {"a": 4.101, "c": 8.064}, "sites": [["Gd", "2c", 0.25, 0.25, 0.3673], ["Ru", "2a", 0.75, 0.25, 0], ["As", "2c", 0.25, 0.25, 0.8386], ["O", "2b", 0.75, 0.25, 0.5]]}}, "notes_on_the_results": {"notes": ["Through its 4 As and 4 O, Gd shares faces with 4 Gd, edges with 4 Gd and 4 Ru, and corners with 4 Gd and 8 Ru. Through its 4 As, Ru shares edges with 4 Gd and 4 Ru, and corners with 8 Gd and 4 Ru (Ru–As–Ru 114°).", "The formation energy is relative to ferromagnetic hcp Gd, hcp Ru, black As (not its usual form) and O₂ molecules.", "The relaxed crystal is itself among the listed phases, one built by analogy with a form of SmRuAsO.", "Its electrons could fill whole bands, but these overlap the next by at least 0.79 eV."]}, "run_times": {"relaxation_and_ground_state": ["r²SCAN single point, 6 runs (8 atoms, spin-polarised): from 6 s (64 k-points) to 53 s (648 k-points) on 4 vCPUs (Intel Xeon), summing to 2.6 min.", "r²SCAN single point, 4 runs (16 atoms, spin-polarised, light settings): from 8 s to 38 s (both of those: 192 k-points) on 16 vCPUs, summing to 82 s.", "r²SCAN relaxation, 2 runs (8 atoms, spin-polarised, 6 steps): 29 s (648 k-points) and 39 s (294 k-points) on 4 vCPUs.", "r²SCAN relaxation (8 atoms, 648 k-points, spin-polarised, 6 steps): 18 s on 16 vCPUs (AMD EPYC).", "r²SCAN single point with band energies (8 atoms, 648 k-points, bands at 160 k-points, spin-polarised): 43 s on 4 vCPUs (Intel Xeon 6975P-C).", "Together these used 45 vCPU-minutes."]}}